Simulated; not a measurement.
{"formula": "NaMoO2(PO4)", "space_group": "P2_1/c", "property": "refractive index and optical absorption", "method": {"name": "r²SCAN by independent particles, moved to HSE06's gap, without excitons, local fields, phonons or spin–orbit coupling", "program": "dft", "known_error": "In our tests on 54 crystals with direct gaps over 1.2 eV, it missed the refractive index measured below the gap by 3% on average, while Abbe numbers were about a quarter too high, and absorption near the edge was often only half the measured."}, "notes": ["The onsets share the error of HSE06's gap. In our tests on 35 oxides of early transition metals to which it gave over 4 eV, HSE06's gap was always wider than the measured one, mostly an edge of absorption, by 1.0 eV on average.", "Coordinates of k are in the reciprocal axes of the conventional cell.", "The remaining notes are on the crystal's structure and ground state.", "The gap in r²SCAN is typically 20 to 30% too narrow, by our tests."], "values": {"refractive_index_at_long_wavelengths": 1.87, "electronic_permittivity": 3.51, "refractive_index_at_589_nm": 1.92, "refractive_index_at_589_nm_by_polarisation": {"along a": 1.86, "along b": 1.93, "perpendicular to the ab plane": 1.96}, "birefringence_at_long_wavelengths": 0.095, "birefringence_at_589_nm": 0.098, "abbe_number": 25, "onset_of_direct_absorption_at_1_per_μm_eV": 4.3, "onset_above_band_gap_eV": 0.14, "onset_of_direct_absorption_at_10_per_μm_eV": 4.66, "direct_absorption_at_589_nm_per_μm": 0, "efficiency_of_an_ideal_solar_cell_0.5_μm_thick_by_direct_absorption_percent": 0.0}, "structure": {"cell": {"a": 6.362, "b": 11.994, "c": 13.467, "beta": 116.48}, "sites": [["Na", "4e", 0.0718, 0.2033, 0.1121], ["Na", "4e", 0.388, 0.6736, 0.8497], ["Mo", "4e", 0.1445, 0.1039, 0.8863], ["Mo", "4e", 0.3828, 0.6057, 0.1318], ["P", "4e", 0.1856, 0.1129, 0.4353], ["P", "4e", 0.3639, 0.5423, 0.6226], ["O", "4e", 0.0241, 0.1682, 0.7582], ["O", "4e", 0.0728, 0.5757, 0.1259], ["O", "4e", 0.0981, 0.5345, 0.3578], ["O", "4e", 0.1465, 0.6185, 0.59], ["O", "4e", 0.2066, 0.2357, 0.4702], ["O", "4e", 0.2792, 0.6784, 0.0094], ["O", "4e", 0.2913, 0.0928, 0.3536], ["O", "4e", 0.2944, 0.0692, 0.0628], ["O", "4e", 0.3216, 0.0467, 0.5408], ["O", "4e", 0.472, 0.108, 0.914], ["O", "4e", 0.4632, 0.7051, 0.2334], ["O", "4e", 0.4859, 0.5265, 0.7479]], "relaxed_in": "r²SCAN", "starting_structure": "a calculated one from the Materials Project"}, "ground_state": {"method": "r²SCAN", "program": "dft", "energy_above_hull_meV_per_atom": 0, "magnetic_order": "none"}, "notes_on_the_results": {"notes": ["Every transition is moved up by 1.20 eV, which makes the least direct gap 4.24 eV, as in HSE06. The band gap in HSE06 is 4.17 eV, and without phonons nothing is absorbed between the two.", "The transition across r²SCAN's least direct gap, at a point near k = (0.19, 0, −0.19), is weak: its Kane energy 2|p|²/m is 0.02 eV, as a mean over polarisations. The first transition at that point whose mean Kane energy is 1 eV or more lies 1.59 eV higher.", "Some polarisation reaches 1 per μm at 4.26 eV, and at 4.38 eV all of them do, a spread of 0.12 eV. The first polarisation lies at 38° from c and the last at 10° from a, 89° apart.", "Up to 11 eV, the mean ε₂, smoothed by 0.1 eV, has peaks of 5.4 at 6.3 eV, 2.2 at 8.4 eV and 3.4 at 10.5 eV."]}, "run_times": {"this_property": ["HSE06 single point with band energies (72 atoms, 6 k-points, bands at 7 k-points): 77 s on 32 vCPUs (Intel Xeon).", "r²SCAN single point with independent-particle optics (72 atoms, 20 k-points, 498 bands, k·p interpolation between the k-points): 2.1 min on 16 vCPUs (Intel Xeon).", "r²SCAN single point with independent-particle optics (72 atoms, 20 k-points, 1 k-point for the optics, 148 empty bands): 2.1 min on 16 vCPUs (Intel Xeon).", "Together these used 1.8 vCPU-hours."]}}